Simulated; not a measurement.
{"formula": "CoPd8Zn2", "space_group": "C2/m", "property": "orbital make-up of the electronic states", "method": {"name": "r²SCAN, with Löwdin's projections of the states", "program": "our DFT code", "known_error": "In our tests on 61 crystals, our DFT code and VASP agreed within 0.05 eV on a centre and 1 point on a share nine times in ten, but another choice of orbitals often changes a share by 10 to 60% of itself, and typically moves a centre by 0.1 eV, or by 0.3 for an early metal's d and 0.7 for a metal's p."}, "notes": ["Our DFT code projects the states on free atoms' orbitals, made orthogonal by Löwdin's method, and our own script averages over energy, so counts and shares are approximate.", "A shell's centre is the mean energy of the middle 80% of its filled states, over all its element's atoms, and its marks are the means around their 10% and 90% points. Its count includes its share of the bonds, so a formally empty shell has one too.", "In our tests against measurement (in arXiv:1505.05245 and arXiv:2007.11150), r²SCAN put the d states of Zn and Cd 1.6 to 3.2 eV too high.", "Energies are from the Fermi level, and states are counted down to −12 eV, or −17 for Zn 3d. A shell may have gaps between its marks, so its centre is a mean and needn't be a level. Weight in a distant band can pull a mark far out, and the centre too.", "Densities of states are of both spins, and are converged to about 5%, except beside narrow peaks and in dips. Those at the Fermi level are averaged over about 0.1 eV, so beside a steep edge they take in its tail.", "The rest of the states lies in shells that aren't named, such as most elements' outer s, or in no orbital, as between the atoms. Most metals' empty p shells aren't projected on, so their neighbours' counts and shares take in part of that weight.", "The remaining notes are on the crystal's structure and ground state.", "r²SCAN puts the magnetic metals Cr, Fe and Co too low in energy beside many of their compounds, so one that has been made can seem unstable, most of all where that element is among its competing phases.", "r²SCAN can give a metal moments that are too large, or that the real one lacks, and can choose the wrong order."], "values": {"filled_shells": {"Co 3d": {"electrons_per_atom": 7.5, "centre_eV": -2.75, "lower_mark_eV": -4.7, "upper_mark_eV": -0.6}, "Pd 4d": {"electrons_per_atom": 9.4, "centre_eV": -2.65, "lower_mark_eV": -4.7, "upper_mark_eV": -0.8}, "Zn 3d": {"electrons_per_atom": 10.0, "centre_eV": -7.06, "lower_mark_eV": -7.3, "upper_mark_eV": -6.3}}, "states_at_the_fermi_level_per_eV_per_atom": 0.6, "mean_states_per_eV_per_atom_in_ranges_from_the_fermi_level": {"−1.5 to 0 eV": 1.41, "−0.3 to 0 eV": 0.84, "0 to 0.3 eV": 0.52, "0 to 1.5 eV": 0.43}, "shares_at_the_fermi_level_percent": {"Pd 4d": 71, "Co 3d": 14, "the rest": 15}, "states_at_the_fermi_level_per_eV_per_atom_of_its_element": {"Co 3d": 0.92, "Pd 4d": 0.59, "Zn 3d": 0.007}}, "structure": {"cell": {"a": 13.638, "b": 3.988, "c": 6.079, "beta": 106.69}, "sites": [["Co", "2a", 0, 0, 0], ["Pd", "4i", 0.098, 0, 0.457], ["Pd", "4i", 0.1774, 0, 0.9205], ["Pd", "4i", 0.3549, 0, 0.8006], ["Pd", "4i", 0.4571, 0, 0.2672], ["Zn", "4i", 0.2776, 0, 0.3521]], "relaxed_in": "r²SCAN", "starting_structure": "a calculated one from the Alexandria database"}, "ground_state": {"method": "r²SCAN", "program": "our DFT code", "energy_above_hull_meV_per_atom": 32, "magnetic_order": "ferromagnetic"}, "notes_on_the_results": {"notes": ["Within 1.5 eV of the Fermi level the density of states, per eV and atom and averaged over about 0.1 eV, is highest (1.95) at −1.40 eV. Within 1.5 eV of the Fermi level it is lowest (0.35) at +0.55 eV."]}, "run_times": {"this_property": ["Our DFT code, r²SCAN single point with density of states (11 atoms, 486 k-points, 3,179-point k-mesh for the density of states, spin-polarised): 3.2 min on 16 vCPUs (AMD EPYC)."]}}